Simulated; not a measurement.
{"formula": "MnN4H8Cl2", "space_group": "C2/m", "property": "effective masses", "method": {"name": "r²SCAN+rVV10 without spin–orbit coupling or phonons, as the bare bands' conductivity masses, averaged over each edge's carriers at 300 K", "program": "The DFT code and BoltzTraP2 26.3.1", "known_error": "We have no test on magnets or on bands as narrow as its electrons' and holes', whose masses depend strongly on the functional, and whose real carriers often hop as small polarons."}, "notes": ["A carrier's mass is the harmonic mean over directions.", "The distance to the next band is the least at one k-point, among the states within 0.1 eV of the edge.", "The masses are averaged over magnetic domains.", "The moments are held in their order, which a real crystal may have lost at 300 K. Another order, even of nearly the same energy, can halve or double a heavy mass.", "Values are capped at 50 mₑ. A heavier mass is only rough, and the interpolation's noise can make it far too light.", "The remaining notes are on the crystal's structure and ground state.", "Without a U, the gap in r²SCAN+rVV10 of a compound with moments on an open d shell can be several times too narrow.", "r²SCAN+rVV10 can choose the wrong magnetic order, or give one to a crystal that really has none."], "structure": {"cell": {"a": 8.927, "b": 7.96, "c": 4.25, "beta": 107.17}, "sites": [["Mn", "2a", 0, 0, 0], ["N", "8j", 0.0518, 0.1982, 0.3979], ["H", "8j", 0.0531, 0.3151, 0.2993], ["H", "8j", 0.1607, 0.1749, 0.5547], ["Cl", "4i", 0.2896, 0, 0.0265]], "relaxed_in": "r²SCAN+rVV10", "starting_structure": "a measured one from the Crystallography Open Database"}, "values": {"electron_mass_mₑ": 4.7, "electron_masses_by_direction_mₑ": {"at 29° from the normal to the ab plane": 3.8, "along b": 4.2, "at 7° from [10−1]": 7.6}, "electron_density_of_states_mass_mₑ": 3.6, "effective_density_of_conduction_states_at_300_K_per_cm3": 1.7e+20, "distance_to_the_next_conduction_band_of_its_spin_eV": 0.01, "hole_mass_mₑ": 27, "hole_masses_by_direction_mₑ": {"at 2° from the normal to the ab plane": 19, "along b": 23, "at 2° from a": "over 50"}, "hole_density_of_states_mass_mₑ": 17, "effective_density_of_valence_states_at_300_K_per_cm3": 1.8e+21, "distance_to_the_next_valence_band_of_its_spin_eV": 0.43}, "ground_state": {"method": "r²SCAN+rVV10", "program": "dft", "energy_above_hull_meV_per_atom": 145, "magnetic_order": "antiferromagnetic"}, "notes_on_the_results": {"notes": ["Holes: 18.7 mₑ at 2° from the normal to the ab plane, 22.8 along b and 69 at 2° from a, with a harmonic mean of 26.8. Their density-of-states mass, with all bands and valleys, is 17.2 mₑ. At the edge's own wavevector, the next band of its spin lies 0.52 eV lower. Among the states within 0.1 eV of the edge, that vertical distance falls to about 0.43 eV.", "The magnetic cell is twice as large as the crystal's primitive cell. That folds the bands, so the next band can be the same one, brought from another wavevector."]}, "run_times": {"this_property": ["r²SCAN+rVV10 single point with band energies, 5 runs (30 atoms, 160 k-points, spin-polarised): from 21 s (bands at 1 k-point) to 54 s (bands at 320 k-points) on 16 vCPUs (AMD EPYC), summing to 3.3 min.", "BoltzTraP2, band interpolation and Boltzmann transport (30 atoms, 10 bands, 271 irreducible k-points): 6 s on 4 vCPUs (AMD EPYC).", "Together these used 53 vCPU-minutes."]}}